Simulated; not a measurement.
{"formula": "Rh6Be5As", "space_group": "Cmmm", "property": "plasma frequency and Fermi velocity", "method": {"name": "r²SCAN", "program": "The DFT code and BoltzTraP2 26.3.1", "known_error": "In our tests on 28 metals, its plasma frequencies missed the measured ones by 13% in the median and were mostly too high, most of all in the magnets Fe and FeSn, at 1.7 and 2.6 times the measured."}, "notes": ["BoltzTraP2 interpolated the bands from 662 irreducible k-points. The sums over the Fermi surface are at 300 K, without spin–orbit coupling. The plasma frequency is Drude's, unscreened. All electrons are taken to have one mean free path λ, which isn't calculated. Correlations that make electrons heavier are left out."], "structure": {"cell": {"a": 3.979, "b": 11.955, "c": 5.623}, "sites": [["Rh", "4k", 0, 0, 0.2458], ["Rh", "8n", 0, 0.3327, 0.2465], ["Be", "2b", 0.5, 0, 0], ["Be", "4i", 0, 0.1656, 0], ["Be", "4j", 0, 0.1781, 0.5], ["As", "2c", 0.5, 0, 0.5]], "relaxed_in": "r²SCAN", "starting_structure": "a calculated one from the Alexandria database"}, "values": {"plasma_frequency_eV": 6.34, "rms_fermi_velocity_1e5_m_per_s": 8.87, "resistivity_times_mean_free_path_1e-16_ohm_m2": 11.2, "lowest_plasma_frequency_eV": 6.05, "highest_plasma_frequency_eV": 6.52, "resistivity_times_mean_free_path_along_best_axis_1e-16_ohm_m2": 10.4, "resistivity_times_mean_free_path_along_worst_axis_1e-16_ohm_m2": 12.5}, "ground_state": {"method": "r²SCAN", "program": "dft", "energy_above_hull_meV_per_atom": 0, "magnetic_order": "none"}, "notes_on_the_results": {"notes": ["The plasma frequency is 6.52 eV along c, 6.43 along a and 6.05 along b, with a root mean square of 6.34. On their own k-mesh, these sums have 0.22 states per eV and atom at the Fermi level.", "The resistivity times λ is 10.4 × 10⁻¹⁶ Ω m² along c, 10.9 along a and 12.5 along b, with a harmonic mean of 11.2."]}, "run_times": {"this_property": ["r²SCAN single point with band energies, 5 runs (12 atoms, 320 k-points): from 8 s (bands at 102 k-points) to 17 s (bands at 261 k-points) on 16 vCPUs (Intel Xeon), summing to 71 s.", "BoltzTraP2, band interpolation and Boltzmann transport, 3 runs (12 atoms, 5 bands): from 10 s (102 irreducible k-points) to 11 s (662 irreducible k-points) on 4 vCPUs (AMD EPYC), summing to 31 s.", "Together these used 21 vCPU-minutes."]}}